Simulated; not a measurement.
{"formula": "Cu2ZnGeTe4", "space_group": "I-42m", "property": "dilute substitutional solute", "of": {"solute": "As"}, "method": {"name": "r²SCAN+rVV10 supercell, relaxed in a fixed cell and corrected for its strain", "program": "dft", "known_error": "In pure non-magnetic metals, plain r²SCAN missed 22 measured heats of solution by 0.13 eV on average and up to 0.5, 32 changes of volume by 0.6 Å³ and up to 3.8, with transition metals' the worst, and 18 bindings with a vacancy by 0.07 eV and up to 0.2, and all three heats at saturation were 0.3 to 0.7 eV too high; no compound was checked."}, "notes": ["One atom of As took the place of one of Te or Ge or Zn or Cu in a supercell of 48 atoms that repeats every 11.2 Å, and the atoms were relaxed in the fixed cell. Each of four unlike sites was calculated.", "The values leave out spin–orbit coupling.", "The remaining notes are on the crystal's structure and ground state.", "r²SCAN+rVV10 puts Cu's and Ag's filled d levels too high, so such a compound's gap is typically 0.6 to 1.1 eV too narrow, and can close."], "caution": "Some of these results are doubtful; see the notes after them.", "structure": {"cell": {"a": 5.994, "c": 11.917}, "sites": [["Cu", "4d", 0, 0.5, 0.25], ["Zn", "2a", 0, 0, 0], ["Ge", "2b", 0, 0, 0.5], ["Te", "8i", 0.2487, 0.2487, 0.3674]], "relaxed_in": "r²SCAN+rVV10", "starting_structure": "a calculated one from the Materials Project"}, "values": {"replaces": "Te", "heat_of_solution_from_its_element_eV": 0.34, "chemical_potential_of_the_replaced_atom_for_that_heat_from_its_element_eV": -0.14, "heat_of_solution_at_saturation_eV": 0.45, "change_of_volume_Å3_per_solute_atom": -14.5}, "ground_state": {"method": "r²SCAN+rVV10", "program": "dft", "energy_above_hull_meV_per_atom": 14, "magnetic_order": "none"}, "notes_on_the_results": {"notes": ["Its heat of solution on Te is 0.34 eV, counted from grey As (space group R-3m). That is for the growth of the host that favours the solute most, with a chemical potential, counted from the element at 0 K, of −0.14 eV for Te, in equilibrium with elemental Ge and solid GeTe from Alexandria. The heat would be 0.74 eV on Ge, 1.31 eV on Zn and 2.33 eV on Cu, in the growth that favours each. So those differences needn't be site preferences. The As prefers the site of Te to that of Ge by 0.54 eV where the host is grown poorest in Te, and the site of Te to that of Ge by 0.27 eV where it is poorest in Ge or Zn or Cu. At saturation the heat on Te is 0.45 eV, with chemical potentials, counted from the elements at 0 K, of −0.07 eV for As and −0.09 eV for Te, in equilibrium with solid GeTe from Alexandria and solid GeAs from the Materials Project. That heat depends on how stable solid GeTe really is, for which only a predicted structure was used. The higher the heat at saturation, the less dissolves.", "With the As on Te, relaxing moves the nearest atoms: 2 Cu by 0.17 Å inwards; 1 Ge by 0.24 Å inwards; 1 Zn by 0.25 Å inwards. The As ends 0.05 Å off the site, and as nearest neighbours has 2 Cu at 2.34 Å, 1 Ge at 2.42 Å and 1 Zn at 2.43 Å. By the cell's stress and the host's bulk modulus, each atom of As would shrink the crystal by 14.5 Å³, or 54% of a mean atom's volume. For the fixed cell's strain, 0.02 eV has been taken off its energy there. This state has no moments, and no run started with one on the solute.", "On Ge the As would change the volume by +5.8 Å³, and has 4 Te at 2.73 Å. On Zn it would change the volume by +16.9 Å³, and has 4 Te at 2.80 Å. On Cu it would change the volume by +31.8 Å³, and has 4 Te at 2.79 Å.", "No site between the atoms was calculated. Each cell was relaxed again after the As had been pushed 0.3 Å off its place, so that no symmetry could hold it. That gained no more than 0.02 eV. A lower form may still have been missed. Zero-point motion and the entropy of vibrations are left out.", "Only the neutral solute was calculated. The host's bands only touch or overlap slightly, so the real crystal may have a gap, and a charged solute may then cost less."]}, "run_times": {"this_property": ["Choice of a supercell: 3 s on 16 vCPUs (AMD EPYC).", "r²SCAN+rVV10 single point (8 atoms, 840 k-points): 34 s on 16 vCPUs (AMD EPYC).", "r²SCAN+rVV10 single point, 10 runs: from 42 s (8 atoms, 840 k-points) to 5.7 min (48 atoms, 140 k-points) on 16 vCPUs (AMD EPYC), summing to 27 min.", "r²SCAN+rVV10 relaxation in a fixed cell, 12 runs (48 atoms, 12 k-points): from 33 s (4 steps) to 1.8 min (11 steps) on 16 vCPUs (AMD EPYC), summing to 12 min.", "Together these used 10 vCPU-hours.", "Its runs, timed or not, include those on the perfect crystal, but not any shared ones behind its elements' energies and its competing phases."]}}